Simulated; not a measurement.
{"material": "amorphous Si₆₉H₂₃N₈ at 2.060 g/cm³", "family": "covalent amorphous films", "design": {"base": "Si", "second": "H", "second_percent": 23, "third": "N", "third_percent": 8, "fourth": null, "fourth_percent": 0, "packing": 90}, "nominal_atomic_percent": {"H": 23.0, "N": 8.0, "Si": 69.0}, "method": "Learned potentials (NEPs) cooled 6 melts of about 119 atoms (starting temperature 2500 to 3400 K) at 5.7 to 110 K/ps, at the design's density. Of several coolings of each, the amorphous one of lowest energy was annealed by the learned potential PET-MAD. The amorphous ones were 6 from NEP89. r²SCAN+rVV10 then relaxed each glass's atoms at 0 K. Springs hindered gas molecules from forming while it was hot, and where there is Si they also hinder any O from bonding to C or H. The density is an input. So fast a quench leaves far more dangling bonds than a real film has, and the composition may really crystallise or unmix. VASP then calculated the cells in r²SCAN+rVV10 at one k-point, without spin. A cell counts as relaxed if no force is over 0.15 eV/Å. A learned potential proposes how the ions follow a strain or a field, and directions in which it slides are pinned. That can leave one cell's modulus a fifth too high. The moduli are Voigt's averages, an upper bound. Neighbours are counted within 0.4 Å of the sum of their covalent radii but not across four-membered rings, and their means are over the atoms other than hydrogen. The mean bond length averages each kind of bond's median, and leaves out bonds to hydrogen. The formation energy is from the elements' crystals and molecules, whose runs had their own cutoff and k-meshes, with no correction. The electrons' responses are plain r²SCAN's. ε∞ and the Born charges are from our DFT code, by perturbation theory on a 6×6×6 mesh, and the ions' part of κ from its r²SCAN+rVV10 forces at one k-point, all with the cells as VASP had relaxed them. VASP's spectrum, of independent electrons on a 2×2×2 mesh, serves only to test each cell's gap and ε∞. No index is given.", "check_against_measurements": {"summary": "Against measurements on deposited films, at their measured densities, this method's mean error, and its root-mean-square error in a change, were: Young's modulus 15% high and 31% (9 cases, and 4 with no value); index 31% high and 76% (10 cases, and 7 with no value); dielectric constant κ 4% low and 23% (13 cases, and 1 with no value). Over amorphous materials of all sorts, they were 1% high and 2% for 50 bond lengths, and 1% high and 13% for 53 coordination numbers. The index did no better than predicting no change. No formation energy or thermal conductivity was compared. Those cases had ε∞, the Born charges and the forces from VASP, so κ with our DFT code's hasn't been compared with measurements.", "properties": {"Young's modulus": {"bar": "missed, with an error in a change of 31%, against a bar of 22% and 143% for predicting no change", "least_change_taken_as_resolved": "37%"}, "dielectric constant κ": {"bar": "missed, with an error in a change of 23%, against a bar of 15% and 40% for predicting no change", "least_change_taken_as_resolved": "27%"}, "mean bond length": {"bar": "missed, with an error in a change of 2.7% among films, against a bar of 2% and 22% for predicting no change", "least_change_taken_as_resolved": "4%"}, "mean coordination number": {"bar": "missed, with an error in a change of 13% (15% among films), against a bar of 10% and 69% for predicting no change", "least_change_taken_as_resolved": "17%"}}, "failed": {"refractive index": "an error in a change of 76%, against a bar of 3.5% and 18% for predicting no change"}}, "density_g_per_cm3": {"mean": 2.06, "standard_error": 0.0, "cells": 6}, "youngs_modulus_gpa": {"mean": 82.176, "standard_error": 1.292, "cells": 6}, "static_dielectric_constant": {"mean": 13.865, "standard_error": 0.123, "cells": 2}, "mean_coordination": {"mean": 3.855, "standard_error": 0.011, "cells": 6}, "mean_bond_length_angstrom": {"mean": 2.271, "standard_error": 0.004, "cells": 6}, "formation_energy_ev_per_atom": {"mean": 0.09, "standard_error": 0.007, "cells": 6}, "pressure_gpa": {"mean": -0.704, "standard_error": 0.16, "cells": 6}, "reuss_lower_bound_on_youngs_modulus_gpa": 79.439, "neighbours": {"H": {"N": {"number": 0.079, "median_distance_angstrom": 1.017}, "Si": {"number": 0.939, "median_distance_angstrom": 1.492}}, "N": {"H": {"number": 0.228, "median_distance_angstrom": 1.017}, "Si": {"number": 2.772, "median_distance_angstrom": 1.754}}, "Si": {"H": {"number": 0.314, "median_distance_angstrom": 1.492}, "N": {"number": 0.32, "median_distance_angstrom": 1.754}, "Si": {"number": 3.32, "median_distance_angstrom": 2.371}}}, "notes_on_the_results": {"remarks": ["Cell 2 gave no response to a field. Its gap in r²SCAN is under 0.25 eV on the spectrum's mesh. Defect levels often inflate such a cell's ε∞, so it has no ε∞ or κ.", "Cell 3 gave no response to a field. Its gap in r²SCAN is under 0.25 eV on the spectrum's mesh. Defect levels often inflate such a cell's ε∞, so it has no ε∞ or κ.", "HSE06's highest filled and lowest empty levels at Γ, which may be a defect's, lie 0.87, 0.78, 0.65, 0.90 eV apart in the cells. It puts the six levels on each side of the gap 0.39 eV further apart, on average, than r²SCAN does."]}, "run_times": ["melt and quenches on learned NEPs in LAMMPS, and an anneal on PET-MAD-S 1.6, 6 runs (117 to 122 atoms): 4,908 to 8,279 s each on 4 vCPUs (AMD EPYC).", "r²SCAN response to a field in our DFT code, 2 runs (117 to 122 atoms): 125 to 144 s each on one H100.", "r²SCAN+rVV10 force constants in our DFT code, along moves proposed by the learned potential PET-MAD-S 1.6, 2 runs (117 to 122 atoms): 280 to 316 s each on 8 vCPUs (AMD EPYC)."]}